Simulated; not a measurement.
{"formula": "CsCaPSe4", "space_group": "P2_1/m", "property": "spin–orbit splittings at the band edges", "method": {"name": "r²SCAN with spin–orbit coupling", "program": "dft", "known_error": "In our tests on 11 semiconductors with no atom heavier than tellurium, r²SCAN's split-off energies were typically 5% under the measured ones (in Carrier and Wei, arXiv:cond-mat/0403409), while its gaps are usually too narrow, and its spin splittings have had only one test against measurement (Sakano et al., arXiv:1205.3005)."}, "notes": ["The bands, and so the gap, were made self-consistent with spin–orbit coupling, with no atom moved.", "The crystal has an inversion, which with time reversal keeps every level twofold, so no band's spins are split.", "Coordinates of k are in the reciprocal axes of the conventional cell.", "The remaining notes are on the crystal's structure and ground state.", "The gap in r²SCAN+rVV10 is typically 20 to 30% too narrow, by our tests."], "values": {"r²SCAN_gap_without_the_coupling_eV": 2.0, "r²SCAN_gap_with_the_coupling_eV": 1.99, "valence_top_at": "near k = (0.19, 0, −0.09)", "conduction_bottom_at": "zone-boundary point k = (0.5, 0, 0)", "valence_spin_splitting_meV": 0, "valence_spin_splitting_coefficient_α_eV_Å": 0, "conduction_spin_splitting_meV": 0, "conduction_spin_splitting_coefficient_α_eV_Å": 0}, "structure": {"cell": {"a": 6.654, "b": 7.042, "c": 9.592, "beta": 109.4}, "sites": [["Cs", "2e", 0.2327, 0.25, 0.4323], ["Ca", "2e", 0.2657, 0.25, 0.9536], ["P", "2e", 0.6957, 0.25, 0.8262], ["Se", "2e", 0.8872, 0.25, 0.6786], ["Se", "2e", 0.8974, 0.25, 0.06], ["Se", "4f", 0.4829, -0.0002, 0.7874]], "relaxed_in": "r²SCAN+rVV10", "starting_structure": "a calculated one from the Alexandria database"}, "ground_state": {"method": "r²SCAN+rVV10", "program": "dft", "energy_above_hull_meV_per_atom": 2, "magnetic_order": "none"}, "notes_on_the_results": {"notes": ["Without the coupling, neither edge is a threefold level that lies clear of the other bands, so no split-off energy is given."]}, "run_times": {"this_property": ["r²SCAN single point (14 atoms, 24 k-points): 19 s on 4 vCPUs (Intel Xeon).", "r²SCAN single point (14 atoms, 96 k-points): 17 s on 16 vCPUs (Intel Xeon).", "r²SCAN single point with band energies (14 atoms, 24 k-points, bands at 72 k-points): 27 s on 16 vCPUs (Intel Xeon).", "r²SCAN single point with band energies, 2 runs (14 atoms, 24 k-points): 19 s (bands at 10 k-points) and 31 s (bands at 15 k-points) on 4 vCPUs (Intel Xeon).", "r²SCAN+SOC single point with band energies (14 atoms, 24 k-points, with a search for the band edges over many further k-points): 31 s on 16 vCPUs (Intel Xeon).", "Together these used 25 vCPU-minutes."]}}